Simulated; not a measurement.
{"formula": "PtHg2", "space_group": "P4/mmm", "property": "relaxed structure and ground state", "method": {"name": "HSEsol", "program": "dft", "in_general": "The crystal is relaxed with density functional theory in a plane-wave PAW code, using HSEsol, a hybrid of PBEsol with a quarter of exact exchange at short range, with spin. DFT starts from a learned potential's guess (PET-MAD or PET-OMat) where that lies near the starting structure, and from the starting structure too where the guess goes far. A few collinear magnetic orders are tried wherever a moment survives, and the relaxation keeps the starting symmetry unless such an order lowers it. All this is at 0 K, for perfectly ordered crystals, without zero-point energy, spin–orbit coupling, a Hubbard U or long-range dispersion forces. Here r²SCAN relaxes each crystal first and searches its magnetic orders. HSEsol then relaxes it again on a coarser k-mesh, and its energy is corrected to the usual mesh by the change that r²SCAN shows between the two. In HSE06, where we tested it, that leaves an error of about 2 meV per atom in an insulator, and up to 20 in a metal. Where both functionals give a crystal no moments and a gap of over 0.15 eV, and r²SCAN shows that the coarser mesh displaces its structure, that is corrected in the same way.", "caveats": ["HSEsol keeps HSE06's screening length, which HSE06's authors chose partly by its agreement with 13 solids' measured band gaps."]}, "notes": ["HSEsol began from r²SCAN's result, and ran on a coarser k-mesh. Its energy is corrected to the usual mesh by the change that r²SCAN shows between the two, which in a metal leaves it uncertain by 5 to 20 meV per atom."], "structure": {"cell": {"a": 4.697, "c": 2.93}, "sites": [["Pt", "1a", 0, 0, 0], ["Hg", "2e", 0, 0.5, 0.5]], "relaxed_in": "HSEsol", "starting_structure": "a measured one from the Crystallography Open Database", "before_relaxation": {"space_group": "P4/mmm", "cell": {"a": 4.687, "c": 2.913}, "sites": [["Pt", "1a", 0, 0, 0], ["Hg", "2e", 0, 0.5, 0.5]]}}, "values": {"volume_Å3_per_atom": 21.55, "density_g_per_cm3": 15.32, "formation_energy_eV_per_atom": -0.215, "band_gap_eV": 0.0, "magnetic_order": "none"}, "measured": ["Measured at an unlisted temperature: a = 4.687 Å and c = 2.913 Å (Monatshefte für Chemie 84, 211, 1953; COD 1523216). The relaxed volume is 1.0% larger."], "notes_on_the_results": {"notes": ["Relaxed PtHg₂: space group P4/mmm, 3 atoms in the primitive cell, 21.55 Å³ per atom, 15.32 g/cm³", "Neighbours: Pt has 8 Hg at 2.77 Å and 2 Pt at 2.93 Å. Hg has 4 Pt at 2.77 Å and 6 Hg (2 at 2.93 and 4 at 3.32 Å).", "Formation energy: −0.215 eV per atom, from fcc Pt (space group Fm-3m, ferromagnetic in the lowest state that our search found in HSEsol, unlike the real metal) and solid Hg (space group R-3m).", "Magnetism: no moments. No lower state with moments came from a search in r²SCAN, or from a start with high spins in HSEsol.", "r²SCAN had relaxed the crystal to 22.34 Å³ per atom.", "Band gap (HSEsol): none, so it is a metal."]}, "run_times": {"this_calculation": ["r²SCAN single point, 6 runs (3 atoms): from 3 s (504 k-points, light settings) to 19 s (3,136 k-points) on 4 vCPUs, summing to 53 s.", "r²SCAN relaxation (3 atoms, 576 k-points, 5 steps): 39 s on 4 vCPUs (Intel Xeon).", "r²SCAN relaxation (3 atoms, 3,000 k-points, 6 steps): 13 s on 16 vCPUs (AMD EPYC).", "HSEsol single point, 3 runs (3 atoms, 539 k-points): from 46 s to 71 s (spin-polarised) on 16 vCPUs (Intel Xeon), summing to 3.1 min.", "HSEsol relaxation (3 atoms, 539 k-points, 5 steps): 2.5 min on 16 vCPUs (Intel Xeon).", "Together these used 98 vCPU-minutes."]}}